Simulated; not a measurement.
{"material": "NiAl(110) on N-ended TaN(10−12) (tungsten carbide structure)", "family": "metal films on conducting carbides and nitrides", "design": {"metal": "NiAl(110)", "substrate": "theta-TaN(10-12):N"}, "interface": "NiAl(110) on N-ended TaN(10−12) (tungsten carbide structure)", "metal_structure": "caesium chloride", "model": "A clean film on a clean face, at 0 K. It is strained to a common cell with at least six of its atoms to a layer, and never to a smaller one or a multiple of that, even where the two lattices match, so it usually meets the face at many different sites. The work of adhesion is the work to part them, or twice the metal's surface energy if that is less. The contact angle follows from it by the Young–Dupré equation.", "method": "r²SCAN+rVV10 with PAW at 450 eV, in the DFT code. The learned potential PET-MAD searched for the face's reconstruction and the film's placing, and DFT relaxed the lowest that it found, with the ceramic's lower half held and the film's outer layers rigid. There is no dipole correction. Each material's crystal and surface energy, and an insulator's band edges, were calculated once beforehand, and aren't among this design's timed runs.", "check_against_measurements": {"summary": "The work of adhesion was compared with published wetting, mostly read at second hand (Samsonov 1980, Xiao 1996, Nicholas 1998, Frage 2002, and others). Nearly all is of liquid drops, whose works were divided by 0.78, the median ratio of the liquids' measured tensions to the calculated surface energies. Only six pairs on these crystals were scored, too few for a verdict. Changes between Ag, Cu, Co and Ni on TiN were 0.89 J/m² off, against 1.68 for predicting none. The one change of substrate was 2.7 J/m² off, against a single doubtful angle for Co on ZrN, so the least change is supported only for a change of metal. On TiN and TiC, Ag, Cu, Co and Sn came out 0.5 to 1.2 J/m² too high. Pairs that reacted in the laboratory or were disputed were left out, though some are allowed here, such as Co on TiC. The angle was not scored, and the height is unchecked. Those six are all on the rock salt structure. Two that were found later, Cu on Mo₂C and Ag on Ti₂SnC, were missed by 0.1 and 0.2 J/m². The second was calculated to wet fully, so its value is just twice silver's surface energy. The other structures are unchecked, as are films of Sb, Bi and compounds.", "properties": {"work of adhesion": {"bar": "missed, with an error in a change of 1.30 J/m² where at most 0.45 was allowed, on 4 independent changes where 8 were needed", "least_change_taken_as_resolved": "1.5 J/m²"}}}, "warnings": ["This face's ending names its highest atoms, or an ionic crystal's highest cation, which needn't make up its whole outer plane.", "The film is perfectly ordered, and none of its elements is let gather at a face. Its contact angle is only formal."], "caution": "Some of these results are doubtful; see the notes after them.", "work_of_adhesion_J_per_m2": 2.05, "work_to_part_J_per_m2": 2.05, "work_to_part_before_sides_relax_J_per_m2": 4.52, "work_to_part_by_PET_MAD_J_per_m2": 1.78, "contact_angle_degrees": 88, "metal_surface_energy_J_per_m2": 2.0, "ceramic_surface_energy_mean_of_both_faces_J_per_m2": 3.75, "first_layer_above_highest_ceramic_atom_angstrom": 1.35, "first_layer_to_nearest_ceramic_atom": {"Al–N": {"least_angstrom": 1.93, "mean_angstrom": 2.15}, "Al–Ta": {"least_angstrom": 2.63, "mean_angstrom": 2.76}, "Ni–N": {"least_angstrom": 1.88, "mean_angstrom": 2.56}, "Ni–Ta": {"least_angstrom": 2.67, "mean_angstrom": 2.85}}, "in_the_top_angstrom_of_a_cell_of_the_bare_face": "1 N and 1 Ta", "area_angstrom2": 68.4, "film_principal_strains": [0.0211, -0.0332], "angle_as_laid_between_film_shortest_in_plane_bond_and_face_shortest_repeat_degrees": 36.8, "k_mesh": [4, 2, 1], "crystals": ["TaN is indexed in P-6m2, with a = 2.930 Å, c = 2.880 Å, as DFT relaxed it. It started from the Crystallography Open Database's entry 1538016, which PET-MAD relaxed first.", "NiAl is indexed in Pm-3m, with a = 2.857 Å, as DFT relaxed it. It started from the Crystallography Open Database's entry 9008802, which PET-MAD relaxed first."], "structure_relaxed_by_PET_MAD": {"cell_angstrom": [[5.214, 2.618, 0.0], [-5.259, 10.473, 0.0], [0.0, 0.0, 26.831]], "elements": ["N", "N", "N", "N", "Ta", "Ta", "Ta", "Ta", "N", "N", "N", "N", "Ta", "Ta", "Ta", "Ta", "N", "N", "N", "N", "Ta", "Ta", "Ta", "Ta", "N", "N", "N", "N", "Ta", "Ta", "Ta", "Ta", "N", "N", "N", "N", "Ta", "Ta", "Ta", "Ta", "N", "N", "N", "N", "Ta", "Ta", "Ta", "Ta", "N", "N", "N", "N", "Ta", "Ta", "Ta", "Ta", "Al", "Al", "Al", "Al", "Al", "Al", "Ni", "Ni", "Ni", "Ni", "Ni", "Ni", "Al", "Al", "Al", "Al", "Al", "Al", "Ni", "Ni", "Ni", "Ni", "Ni", "Ni", "Al", "Al", "Al", "Al", "Al", "Al", "Ni", "Ni", "Ni", "Ni", "Ni", "Ni", "Al", "Al", "Al", "Al", "Al", "Al", "Ni", "Ni", "Ni", "Ni", "Ni", "Ni"], "positions_angstrom": [[1.913, 9.041, 13.541], [3.132, 6.613, 13.547], [4.519, 3.917, 13.689], [0.581, 11.756, 13.688], [-0.005, 9.774, 12.93], [1.176, 7.15, 12.9], [2.576, 4.634, 12.934], [3.856, 1.937, 13.022], [-0.698, 6.206, 12.374], [0.681, 3.558, 12.399], [1.975, 0.997, 12.347], [-1.999, 8.894, 12.4], [-2.58, 6.924, 11.672], [-1.247, 4.27, 11.674], [0.048, 1.642, 11.689], [-3.912, 9.536, 11.691], [0.626, 8.518, 11.223], [1.947, 5.887, 11.225], [3.276, 3.286, 11.284], [-0.666, 11.138, 11.284], [-1.294, 9.205, 10.408], [0.021, 6.568, 10.388], [1.35, 3.938, 10.408], [2.667, 1.34, 10.415], [-1.927, 5.589, 9.969], [-0.608, 2.963, 9.973], [0.696, 0.35, 9.972], [-3.246, 8.217, 9.973], [1.359, 8.878, 9.161], [2.674, 6.26, 9.161], [3.988, 3.642, 9.161], [0.044, 11.497, 9.161], [-0.582, 7.904, 8.696], [0.733, 5.286, 8.696], [2.048, 2.667, 8.696], [-1.896, 10.522, 8.696], [-2.531, 8.564, 7.897], [-1.216, 5.946, 7.897], [0.098, 3.328, 7.897], [1.413, 0.71, 7.897], [2.054, 7.588, 7.48], [3.369, 4.969, 7.48], [-0.575, 12.824, 7.48], [0.74, 10.206, 7.48], [0.094, 8.243, 6.587], [1.409, 5.625, 6.587], [2.724, 3.007, 6.587], [-1.22, 10.862, 6.587], [-1.874, 7.255, 6.297], [-0.56, 4.637, 6.297], [0.755, 2.019, 6.297], [-3.189, 9.873, 6.297], [-3.837, 7.907, 5.5], [-2.522, 5.289, 5.5], [-1.208, 2.67, 5.5], [-5.152, 10.525, 5.5], [-1.381, 18.973, 14.209], [0.752, 15.694, 14.228], [-2.739, 22.607, 14.245], [1.311, 20.307, 15.542], [3.147, 16.764, 15.37], [-0.438, 23.913, 15.37], [-0.783, 21.444, 15.287], [0.964, 17.951, 15.285], [2.616, 14.408, 15.39], [-3.422, 20.13, 15.332], [-1.66, 16.634, 15.331], [0.171, 13.192, 15.247], [-2.109, 20.776, 17.22], [-0.356, 17.287, 17.222], [1.359, 13.777, 17.281], [0.477, 22.102, 17.318], [2.25, 18.569, 17.316], [4.006, 15.107, 17.313], [0.029, 19.665, 17.387], [1.795, 16.171, 17.337], [-1.72, 23.169, 17.334], [-2.524, 18.383, 17.345], [-0.778, 14.896, 17.28], [-4.278, 21.868, 17.281], [-1.246, 19.023, 19.311], [0.507, 15.532, 19.311], [-2.999, 22.514, 19.311], [1.361, 20.332, 19.311], [3.114, 16.841, 19.311], [-0.392, 23.823, 19.311], [-0.819, 21.423, 19.311], [0.934, 17.932, 19.311], [2.687, 14.441, 19.311], [-3.426, 20.114, 19.311], [-1.673, 16.623, 19.311], [0.08, 13.132, 19.311], [-2.123, 20.768, 21.332], [-0.37, 17.277, 21.332], [1.383, 13.786, 21.332], [0.485, 22.078, 21.332], [2.238, 18.587, 21.332], [3.99, 15.096, 21.332], [0.058, 19.678, 21.332], [1.81, 16.186, 21.332], [-1.695, 23.168, 21.332], [-2.55, 18.368, 21.332], [-0.797, 14.877, 21.332], [-4.303, 21.859, 21.332]]}, "structure_relaxed_by_DFT": {"cell_angstrom": [[5.214, 2.618, 0.0], [-5.259, 10.473, 0.0], [0.0, 0.0, 26.831]], "elements": ["N", "N", "N", "N", "Ta", "Ta", "Ta", "Ta", "N", "N", "N", "N", "Ta", "Ta", "Ta", "Ta", "N", "N", "N", "N", "Ta", "Ta", "Ta", "Ta", "N", "N", "N", "N", "Ta", "Ta", "Ta", "Ta", "N", "N", "N", "N", "Ta", "Ta", "Ta", "Ta", "N", "N", "N", "N", "Ta", "Ta", "Ta", "Ta", "N", "N", "N", "N", "Ta", "Ta", "Ta", "Ta", "Al", "Al", "Al", "Al", "Al", "Al", "Ni", "Ni", "Ni", "Ni", "Ni", "Ni", "Al", "Al", "Al", "Al", "Al", "Al", "Ni", "Ni", "Ni", "Ni", "Ni", "Ni", "Al", "Al", "Al", "Al", "Al", "Al", "Ni", "Ni", "Ni", "Ni", "Ni", "Ni", "Al", "Al", "Al", "Al", "Al", "Al", "Ni", "Ni", "Ni", "Ni", "Ni", "Ni"], "positions_angstrom": [[1.946, 9.066, 13.522], [3.174, 6.621, 13.531], [4.524, 3.914, 13.676], [0.583, 11.758, 13.677], [0.032, 9.768, 12.92], [1.202, 7.162, 12.909], [2.596, 4.664, 12.923], [3.864, 1.939, 13.013], [-0.684, 6.213, 12.379], [0.68, 3.566, 12.39], [1.976, 0.996, 12.337], [-1.993, 8.887, 12.391], [-2.566, 6.928, 11.646], [-1.235, 4.277, 11.649], [0.054, 1.643, 11.669], [-3.908, 9.537, 11.671], [0.663, 8.531, 11.216], [1.98, 5.909, 11.218], [3.294, 3.294, 11.261], [-0.649, 11.148, 11.26], [-1.278, 9.212, 10.402], [0.036, 6.575, 10.392], [1.366, 3.947, 10.402], [2.675, 1.344, 10.4], [-1.911, 5.597, 9.976], [-0.59, 2.968, 9.976], [0.715, 0.359, 9.98], [-3.231, 8.228, 9.976], [1.359, 8.878, 9.161], [2.674, 6.26, 9.161], [3.988, 3.642, 9.161], [0.044, 11.497, 9.161], [-0.582, 7.904, 8.696], [0.733, 5.286, 8.696], [2.048, 2.667, 8.696], [-1.896, 10.522, 8.696], [-2.531, 8.564, 7.897], [-1.216, 5.946, 7.897], [0.098, 3.328, 7.897], [1.413, 0.71, 7.897], [2.054, 7.588, 7.48], [3.369, 4.969, 7.48], [-0.575, 12.824, 7.48], [0.74, 10.206, 7.48], [0.094, 8.243, 6.587], [1.409, 5.625, 6.587], [2.724, 3.007, 6.587], [-1.22, 10.862, 6.587], [-1.874, 7.255, 6.297], [-0.56, 4.637, 6.297], [0.755, 2.019, 6.297], [-3.189, 9.873, 6.297], [-3.837, 7.907, 5.5], [-2.522, 5.289, 5.5], [-1.208, 2.67, 5.5], [-5.152, 10.525, 5.5], [-1.345, 18.987, 14.177], [0.768, 15.739, 14.159], [-2.687, 22.588, 14.174], [1.322, 20.308, 15.535], [3.18, 16.77, 15.331], [-0.413, 23.93, 15.333], [-0.728, 21.455, 15.252], [1.003, 17.985, 15.256], [2.627, 14.414, 15.322], [-3.414, 20.105, 15.307], [-1.668, 16.644, 15.309], [0.195, 13.197, 15.222], [-2.097, 20.788, 17.173], [-0.342, 17.29, 17.178], [1.376, 13.784, 17.234], [0.487, 22.112, 17.285], [2.266, 18.57, 17.285], [4.017, 15.112, 17.252], [0.039, 19.671, 17.362], [1.802, 16.179, 17.282], [-1.707, 23.17, 17.283], [-2.507, 18.393, 17.313], [-0.767, 14.904, 17.254], [-4.266, 21.87, 17.254], [-1.236, 19.03, 19.263], [0.517, 15.539, 19.263], [-2.989, 22.521, 19.263], [1.371, 20.339, 19.263], [3.124, 16.848, 19.263], [-0.382, 23.83, 19.263], [-0.809, 21.43, 19.263], [0.944, 17.939, 19.263], [2.697, 14.448, 19.263], [-3.416, 20.121, 19.263], [-1.664, 16.63, 19.263], [0.089, 13.139, 19.263], [-2.113, 20.775, 21.283], [-0.36, 17.284, 21.283], [1.393, 13.793, 21.283], [0.494, 22.084, 21.283], [2.247, 18.594, 21.283], [4.0, 15.102, 21.283], [0.067, 19.684, 21.283], [1.82, 16.193, 21.283], [-1.686, 23.175, 21.283], [-2.54, 18.375, 21.283], [-0.787, 14.884, 21.283], [-4.293, 21.866, 21.283]]}, "notes_on_the_results": {"known_limit": "Some atoms of the film's first layer have been pulled away from its other layers, to over 1.3 times their distance as laid. Parting the film just behind that layer wasn't calculated."}, "run_times": ["search of a film's placings with PET-MAD (104 atoms): 115 s on 16 vCPUs (AMD EPYC).", "r²SCAN+rVV10 relaxation of a slab, 5 runs (48 to 104 atoms): 30 to 291 s each on 16 vCPUs (AMD EPYC, Intel Xeon)."]}